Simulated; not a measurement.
{"formula": "ScPSe2S2", "space_group": "P-1", "property": "effective masses", "method": {"name": "r²SCAN+rVV10 without spin–orbit coupling or phonons, as the bare bands' conductivity masses, averaged over each edge's carriers at 300 K", "program": "The DFT code and BoltzTraP2 26.3.1", "known_error": "In our tests against HSE06 with spin–orbit coupling, r²SCAN's mean masses were 8% off for the electrons of 12 semiconductors and 13% off for the holes of nine, which were mostly too light."}, "notes": ["A carrier's mass is the harmonic mean over directions.", "The distance to the next band is the least at one k-point, among the states within 0.1 eV of the edge.", "Coordinates of k are in the reciprocal axes of the conventional cell.", "The remaining notes are on the crystal's structure and ground state.", "The gap in r²SCAN+rVV10 is typically 20 to 30% too narrow, by our tests."], "values": {"electron_mass_mₑ": 1.1, "electron_masses_by_direction_mₑ": {"at 11° from a": 0.62, "at 7° from the normal to the ac plane": 0.94, "at 10° from the normal to the ab plane": 7.1}, "electron_mass_within_layers_mₑ": 0.76, "electron_density_of_states_mass_mₑ": 1.8, "effective_density_of_conduction_states_at_300_K_per_cm3": 6.2e+19, "conduction_bottom_at": "Γ", "distance_to_the_next_conduction_band_eV": 0.6, "hole_mass_mₑ": 2.1, "hole_masses_by_direction_mₑ": {"at 17° from the normal to the ac plane": 1.0, "at 22° from [1−1−1]": 3.9, "at 21° from a": 5.3}, "hole_mass_within_layers_mₑ": 1.9, "hole_density_of_states_mass_mₑ": 3.2, "effective_density_of_valence_states_at_300_K_per_cm3": 1.4e+20, "valence_top_at": "zone-boundary point k = (0.5, 0, 0)", "distance_to_the_next_valence_band_eV": 0.14}, "structure": {"cell": {"a": 6.437, "b": 6.606, "c": 6.938, "alpha": 84.02, "beta": 88.75, "gamma": 78.58}, "sites": [["Sc", "2i", 0.2077, 0.1918, 0.0655], ["P", "2i", 0.3136, 0.7714, 0.8152], ["Se", "2i", 0.0689, 0.0559, 0.7385], ["Se", "2i", 0.4102, 0.2715, 0.3719], ["S", "2i", 0.1261, 0.5531, 0.8098], ["S", "2i", 0.4148, 0.7874, 0.0916]], "relaxed_in": "r²SCAN+rVV10", "starting_structure": "a calculated one from the Open Quantum Materials Database"}, "ground_state": {"method": "r²SCAN+rVV10", "program": "dft", "energy_above_hull_meV_per_atom": 5, "magnetic_order": "none"}, "run_times": {"this_property": ["r²SCAN+rVV10 single point with band energies, 5 runs (12 atoms, 36 k-points): from 12 s (bands at 101 k-points) to 23 s (bands at 302 k-points) on 16 vCPUs (AMD EPYC), summing to 85 s.", "r²SCAN+rVV10 single point with band energies (12 atoms, 36 k-points, bands at 1 k-point): 7 s on 4 vCPUs (AMD EPYC).", "BoltzTraP2, band interpolation and Boltzmann transport (12 atoms, 4 bands, 627 irreducible k-points): 11 s on 4 vCPUs (AMD EPYC).", "Together these used 24 vCPU-minutes."]}}